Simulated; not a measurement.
{"formula": "Mg2Zn2Al", "space_group": "P4/mbm", "property": "electric field gradients and quadrupole couplings", "method": {"name": "r²SCAN", "program": "dft", "known_error": "In our tests on 74 crystals, 83 quadrupole couplings of various elements lay typically 10% from the measured ones, and within 25% four times in five, though small ones can be far off."}, "notes": ["The gradients are for atoms at rest. Vzz is the tensor's principal value of largest size. A coupling is the size of eQVzz/h, for the isotope's tabulated quadrupole moment Q (Stone, IAEA, INDC(NDS)-0833, 2021)."], "caution": "Some of these results are doubtful; see the notes after them.", "structure": {"cell": {"a": 6.615, "c": 4.13}, "sites": [["Mg", "4g", 0.1692, 0.6692, 0], ["Zn", "4h", 0.3675, 0.8675, 0.5], ["Al", "2b", 0, 0, 0.5]], "relaxed_in": "r²SCAN", "starting_structure": "a calculated one from the Alexandria database"}, "values": {"sites": {"Mg": {"Vzz_1e21_V_per_m2": 0.65, "asymmetry": 0.15, "isotope": "25Mg", "quadrupole_coupling_size_MHz": 3.11, "highest_NQR_line_MHz": 0.93}, "Zn": {"Vzz_1e21_V_per_m2": -1.56, "asymmetry": 0.86, "isotope": "67Zn", "quadrupole_coupling_size_MHz": 4.6, "highest_NQR_line_MHz": 1.25}, "Al": {"Vzz_1e21_V_per_m2": 2.79, "asymmetry": 0.0, "Vzz_axis": "along c", "isotope": "27Al", "quadrupole_coupling_size_MHz": 9.9, "highest_NQR_line_MHz": 2.97}}}, "ground_state": {"method": "r²SCAN", "program": "dft", "energy_above_hull_meV_per_atom": 62, "magnetic_order": "none"}, "notes_on_the_results": {"notes": ["By Löwdin's projections, Al's p orbital along the axis of Vzz holds 1.05 electrons, and the two across it 1.22 each on average. These counts move charge from anions to cations, so they compare only between sites with like neighbours, and to about 0.03 electron. In our tests an imbalance of under 0.2 electron followed the gradient poorly.", "At Mg and Zn, a coarser mesh of k-points may change the gradient by up to a quarter, or by 0.04 × 10²¹ V/m² where it is small.", "Where the asymmetry is near 1, Vzz's sign and axis say little."]}, "run_times": {"this_property": ["r²SCAN single point with electric field gradients (10 atoms, 2,106 k-points): 12 s on 16 vCPUs (AMD EPYC).", "r²SCAN single point with electric field gradients (10 atoms, 980 k-points): 18 s on 4 vCPUs (AMD EPYC).", "r²SCAN single point (10 atoms, 504 k-points): 18 s on 4 vCPUs (AMD EPYC).", "Together these used 5.6 vCPU-minutes."]}}